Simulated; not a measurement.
{"formula": "La2MgSb2", "space_group": "P4/mbm", "property": "Mössbauer parameters", "of": {"nucleus": "121Sb"}, "method": {"name": "r²SCAN+rVV10", "program": "dft", "known_error": "In our tests its isomer shifts missed 16 measured ones by 0.5 mm/s on average, and its quadrupole couplings missed 83 measured ones of various elements, three of them Sb's, by 10% in the median."}, "notes": ["The parameters are for atoms at rest. Velocities are for the γ ray of 37.13 keV. The coupling is eQVzz, for the ground level's tabulated quadrupole moment Q of −543 mb (Stone, IAEA, INDC(NDS)-0833, 2021).", "The isomer shift is against InSb, from the density at the nucleus by a straight line that is fitted to the measured shifts of 16 sites. In our tests that line put InSb itself at +0.47 mm/s, and not at zero. How well it ranks similar crystals hasn't been tested.", "Spin–orbit coupling is left out, which can move the gradients at and beside Sb. In our tests it moved some heavy elements' by next to nothing, and Bi's in Bi₂Se₃ by over half."], "values": {"sites": {"Sb": {"isomer_shift_mm_per_s": 1.14, "quadrupole_coupling_mm_per_s": -5.87, "Vzz_1e21_V_per_m2": 13.4, "asymmetry": 0.03, "Vzz_axis": "at right angles to c"}}}, "structure": {"cell": {"a": 8.304, "c": 4.378}, "sites": [["La", "4g", 0.1523, 0.6523, 0], ["Mg", "2b", 0, 0, 0.5], ["Sb", "4h", 0.344, 0.844, 0.5]], "relaxed_in": "r²SCAN+rVV10", "starting_structure": "a calculated one from the Alexandria database"}, "ground_state": {"method": "r²SCAN+rVV10", "program": "dft", "energy_above_hull_meV_per_atom": 110, "magnetic_order": "none"}, "notes_on_the_results": {"notes": ["By Löwdin's projections, Sb's valence shell holds 1.55 s and 3.95 p electrons, of which the p orbital along the axis of Vzz holds 1.35 electrons, and the two across it 1.30 each on average. These counts move charge from anions to cations, so they compare only between sites with like neighbours, and to about 0.03 electron. In our tests an imbalance of under 0.2 electron followed the gradient poorly. In a few test crystals an s electron was worth about −19 mm/s of shift, and a p electron +1."]}, "run_times": {"this_property": ["r²SCAN+rVV10 single point with electric field gradients, 2 runs (10 atoms): 25 s (648 k-points) and 35 s (1,274 k-points) on 16 vCPUs (Intel Xeon).", "r²SCAN+rVV10 single point (10 atoms, 300 k-points): 74 s on 4 vCPUs (Intel Xeon).", "Together these used 21 vCPU-minutes."]}}